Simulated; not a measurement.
{"series": "surface segregation, as the dopant changes (its sublattice: cation sites; crystal: AlAs; face: (110); cover: none)", "what_changes": "the dopant", "about": "These values are gathered from the members' own records, and the series may have further members that aren't given here. A pair of members is compared in the methods that have both. The methods disagree on it if two put it in opposite orders, each by more than any stated margin, and it's otherwise too close to tell if one is within that margin. Signs are counted likewise. A percentage is null where the mean size is within the margin. Agreement between methods doesn't show that they're right.", "quantities": [{"quantity": "the segregation energy from a deep layer to the lowest site in the outermost layer of the atoms that it replaces, with any cover left in place, in eV", "methods_and_checks": ["Plane-wave PAW DFT on slabs in the DFT code, with no zero-point terms. The structures were relaxed with r²SCAN+rVV10, and any other method is a single point on those. This sort of step missed our check against measurements. Against 6 measured segregation enthalpies on Si(001) and Ge(001), r²SCAN+rVV10 was off by 0.29 eV on average (53% of their mean size), and too low in 4. On the same structures the error was 0.30 eV (53%) in HSE06-D3(BJ), 0.26 eV (47%) in rev-vdW-DF2, 0.28 eV (51%) in RPBE. Of 9 differences over 0.3 eV between those cases, r²SCAN+rVV10 had the right sign in 8, and was off by 0.39 eV (72%) on average. The references are all one laboratory's, from growth that may not have reached equilibrium, and no compound was checked. RPBE has no dispersion term, so can put a state that dispersion binds, as it does a large adsorbed molecule, far too high. The methods' agreement is therefore also counted without it. "], "members": [{"member": "B", "r²SCAN+rVV10": -0.34, "HSE06-D3(BJ)": -0.32, "rev-vdW-DF2": -0.25, "RPBE": -0.26, "ωB97M-V": -0.32}, {"member": "Be", "note": "Its own record lists a doubt. The program warned of one of its states in HSE06-D3(BJ).", "r²SCAN+rVV10": -0.43, "HSE06-D3(BJ)": -0.62, "rev-vdW-DF2": -0.13, "RPBE": -0.13}, {"member": "Cd", "note": "The program warned of one of its states in HSE06-D3(BJ).", "r²SCAN+rVV10": -0.76, "HSE06-D3(BJ)": -1.0, "rev-vdW-DF2": -0.63, "RPBE": -0.68}, {"member": "Ga", "r²SCAN+rVV10": -0.2, "HSE06-D3(BJ)": -0.21, "rev-vdW-DF2": -0.23, "RPBE": -0.25, "ωB97M-V": -0.22}, {"member": "Ge", "r²SCAN+rVV10": -0.94, "HSE06-D3(BJ)": -1.03, "rev-vdW-DF2": -0.77, "RPBE": -0.79}, {"member": "In", "r²SCAN+rVV10": -0.34, "HSE06-D3(BJ)": -0.35, "rev-vdW-DF2": -0.39, "RPBE": -0.43, "ωB97M-V": -0.31}, {"member": "Mg", "note": "Its own record lists a doubt. The program warned of one of its states in HSE06-D3(BJ).", "r²SCAN+rVV10": -0.61, "HSE06-D3(BJ)": -0.85, "rev-vdW-DF2": -0.42, "RPBE": -0.38}, {"member": "Si", "note": "The program warned of one of its states in HSE06-D3(BJ).", "r²SCAN+rVV10": -0.84, "HSE06-D3(BJ)": -0.84, "rev-vdW-DF2": -0.65, "RPBE": -0.64}, {"member": "Sn", "note": "The program warned of one of its states in HSE06-D3(BJ).", "r²SCAN+rVV10": -1.17, "HSE06-D3(BJ)": -1.14, "rev-vdW-DF2": -1.06, "RPBE": -1.05}, {"member": "Zn", "note": "Its own record lists a doubt. The program warned of one of its states in HSE06-D3(BJ).", "r²SCAN+rVV10": -0.59, "HSE06-D3(BJ)": -0.84, "rev-vdW-DF2": -0.42, "RPBE": -0.46}], "agreement": {"margin": 0.03, "all methods but RPBE": {"on_each_member's_sign": {"agree": 10, "disagree": 0}, "on_each_pair's_order": {"agree": 33, "disagree": 4, "too_close_to_tell": 8}}, "all methods": {"on_each_member's_sign": {"agree": 10, "disagree": 0}, "on_each_pair's_order": {"agree": 33, "disagree": 5, "too_close_to_tell": 7}}, "HSE06-D3(BJ) against r²SCAN+rVV10": {"on_each_member's_sign": {"agree": 10, "disagree": 0}, "on_each_pair's_order": {"agree": 39, "disagree": 1, "too_close_to_tell": 5}, "mean_difference": -0.098, "mean_absolute_difference_as_percent_of_the_mean_size": 17.4, "mean_absolute_difference_in_changes_between_members_as_percent_of_their_mean_size": 37.5}, "rev-vdW-DF2 against r²SCAN+rVV10": {"on_each_member's_sign": {"agree": 10, "disagree": 0}, "on_each_pair's_order": {"agree": 36, "disagree": 3, "too_close_to_tell": 6}, "mean_difference": 0.127, "mean_absolute_difference_as_percent_of_the_mean_size": 23.0, "mean_absolute_difference_in_changes_between_members_as_percent_of_their_mean_size": 32.9}, "ωB97M-V against r²SCAN+rVV10": {"on_each_member's_sign": {"agree": 3, "disagree": 0}, "on_each_pair's_order": {"agree": 2, "disagree": 0, "too_close_to_tell": 1}, "mean_difference": 0.01, "mean_absolute_difference_as_percent_of_the_mean_size": 8.0, "mean_absolute_difference_in_changes_between_members_as_percent_of_their_mean_size": 35.7}, "RPBE against r²SCAN+rVV10": {"on_each_member's_sign": {"agree": 10, "disagree": 0}, "on_each_pair's_order": {"agree": 36, "disagree": 5, "too_close_to_tell": 4}, "mean_difference": 0.115, "mean_absolute_difference_as_percent_of_the_mean_size": 23.0, "mean_absolute_difference_in_changes_between_members_as_percent_of_their_mean_size": 38.3}}}, {"quantity": "the segregation energy from a deep layer to the lowest site in the second outermost layer of the atoms that it replaces, with any cover left in place, in eV", "methods_and_checks": ["Plane-wave PAW DFT on slabs in the DFT code, with no zero-point terms. The structures were relaxed with r²SCAN+rVV10, and any other method is a single point on those. This sort of step missed our check against measurements. Against 6 measured segregation enthalpies on Si(001) and Ge(001), r²SCAN+rVV10 was off by 0.29 eV on average (53% of their mean size), and too low in 4. On the same structures the error was 0.30 eV (53%) in HSE06-D3(BJ), 0.26 eV (47%) in rev-vdW-DF2, 0.28 eV (51%) in RPBE. Of 9 differences over 0.3 eV between those cases, r²SCAN+rVV10 had the right sign in 8, and was off by 0.39 eV (72%) on average. The references are all one laboratory's, from growth that may not have reached equilibrium, and no compound was checked. RPBE has no dispersion term, so can put a state that dispersion binds, as it does a large adsorbed molecule, far too high. The methods' agreement is therefore also counted without it. "], "members": [{"member": "B", "r²SCAN+rVV10": -0.05, "HSE06-D3(BJ)": -0.08, "rev-vdW-DF2": -0.05, "RPBE": -0.02, "ωB97M-V": -0.06}, {"member": "Be", "note": "Its own record lists a doubt. The program warned of one of its states in HSE06-D3(BJ).", "r²SCAN+rVV10": -0.14, "HSE06-D3(BJ)": -0.38, "rev-vdW-DF2": 0.07, "RPBE": 0.11}, {"member": "Cd", "note": "The program warned of one of its states in HSE06-D3(BJ).", "r²SCAN+rVV10": -0.19, "HSE06-D3(BJ)": -0.25, "rev-vdW-DF2": -0.17, "RPBE": -0.16}, {"member": "Ga", "r²SCAN+rVV10": 0.03, "HSE06-D3(BJ)": 0.04, "rev-vdW-DF2": 0.01, "RPBE": 0.02, "ωB97M-V": 0.03}, {"member": "Ge", "note": "The program warned of one of its states in HSE06-D3(BJ).", "r²SCAN+rVV10": -0.27, "HSE06-D3(BJ)": -0.36, "rev-vdW-DF2": -0.2, "RPBE": -0.25}, {"member": "In", "r²SCAN+rVV10": -0.05, "HSE06-D3(BJ)": -0.02, "rev-vdW-DF2": -0.08, "RPBE": -0.09, "ωB97M-V": -0.03}, {"member": "Mg", "note": "Its own record lists a doubt. The program warned of one of its states in HSE06-D3(BJ).", "r²SCAN+rVV10": -0.14, "HSE06-D3(BJ)": -0.33, "rev-vdW-DF2": 0.0, "RPBE": 0.04}, {"member": "Si", "note": "The program warned of one of its states in HSE06-D3(BJ).", "r²SCAN+rVV10": -0.46, "HSE06-D3(BJ)": -0.47, "rev-vdW-DF2": -0.41, "RPBE": -0.42}, {"member": "Sn", "note": "The program warned of one of its states in HSE06-D3(BJ).", "r²SCAN+rVV10": -0.41, "HSE06-D3(BJ)": -0.41, "rev-vdW-DF2": -0.37, "RPBE": -0.4}, {"member": "Zn", "note": "Its own record lists a doubt. The program warned of one of its states in HSE06-D3(BJ).", "r²SCAN+rVV10": -0.09, "HSE06-D3(BJ)": -0.28, "rev-vdW-DF2": 0.06, "RPBE": 0.11}], "agreement": {"margin": 0.03, "all methods but RPBE": {"on_each_member's_sign": {"agree": 5, "disagree": 2, "too_close_to_tell": 3}, "on_each_pair's_order": {"agree": 26, "disagree": 11, "too_close_to_tell": 8}}, "all methods": {"on_each_member's_sign": {"agree": 4, "disagree": 3, "too_close_to_tell": 3}, "on_each_pair's_order": {"agree": 25, "disagree": 12, "too_close_to_tell": 8}}, "HSE06-D3(BJ) against r²SCAN+rVV10": {"on_each_member's_sign": {"agree": 8, "disagree": 0, "too_close_to_tell": 2}, "on_each_pair's_order": {"agree": 37, "disagree": 2, "too_close_to_tell": 6}, "mean_difference": -0.077, "mean_absolute_difference_as_percent_of_the_mean_size": 46.4, "mean_absolute_difference_in_changes_between_members_as_percent_of_their_mean_size": 60.6}, "rev-vdW-DF2 against r²SCAN+rVV10": {"on_each_member's_sign": {"agree": 6, "disagree": 2, "too_close_to_tell": 2}, "on_each_pair's_order": {"agree": 32, "disagree": 8, "too_close_to_tell": 5}, "mean_difference": 0.063, "mean_absolute_difference_as_percent_of_the_mean_size": 39.9, "mean_absolute_difference_in_changes_between_members_as_percent_of_their_mean_size": 50.5}, "ωB97M-V against r²SCAN+rVV10": {"on_each_member's_sign": {"agree": 1, "disagree": 0, "too_close_to_tell": 2}, "on_each_pair's_order": {"agree": 2, "disagree": 0, "too_close_to_tell": 1}, "mean_difference": 0.00333, "mean_absolute_difference_as_percent_of_the_mean_size": 23.1, "mean_absolute_difference_in_changes_between_members_as_percent_of_their_mean_size": 37.5}, "RPBE against r²SCAN+rVV10": {"on_each_member's_sign": {"agree": 5, "disagree": 3, "too_close_to_tell": 2}, "on_each_pair's_order": {"agree": 32, "disagree": 8, "too_close_to_tell": 5}, "mean_difference": 0.071, "mean_absolute_difference_as_percent_of_the_mean_size": 44.3, "mean_absolute_difference_in_changes_between_members_as_percent_of_their_mean_size": 59.9}}}]}